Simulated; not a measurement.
{"formula": "C19H16O3", "space_group": "P-1", "property": "Bader charges", "method": {"name": "r²SCAN+rVV10, with Bader's analysis of the density", "program": "our DFT code", "known_error": "In our tests on over 100 crystals, our DFT code's and VASP's mean charges of an element differed by 0.01 e in the median, and by about 0.3 e at most, in perchlorates, where our DFT code's match a calculation with all the electrons."}, "notes": ["Sites are numbered by element in the order of the structure's list, and are given only where an element's atoms differ by 0.05 e or more.", "A Bader charge is not an oxidation state: in a salt it's usually smaller, and in an alloy it also counts how the atoms share the space.", "Our own script averages the atoms' charges, and gives any maximum of the density on a bond between two like atoms of a non-metal or metalloid to those atoms."], "caution": "The crystal's structure or ground state is in some doubt; see the notes after the results.", "values": {"mean_charges_e": {"C": 0.14, "H": 0.05, "O": -1.18}, "charges_of_unlike_sites_e": {"C1": -0.01, "C2": 1.04, "C3": -0.04, "C4": 1.62, "C5": 0.43, "C6": -0.05, "C7": -0.01, "C8": -0.02, "C9": -0.04, "C10": -0.03, "C11": 0.01, "C12": -0.01, "C13": -0.03, "C14": -0.02, "C15": -0.03, "C16": -0.05, "C17": -0.03, "C18": -0.01, "C19": -0.04, "H1": 0.06, "H2": 0.01, "H3": 0.02, "H4": 0.04, "H5": 0.04, "H6": 0.06, "H7": 0.02, "H8": 0.05, "H9": 0.06, "H10": 0.08, "H11": 0.02, "H12": 0.08, "H13": 0.06, "H14": 0.06, "H15": 0.11, "H16": 0.09, "O1": -1.15, "O2": -1.18, "O3": -1.22}, "mean_basin_volumes_Å3": {"C": 9.8, "H": 6.3, "O": 16.3}}, "structure": {"cell": {"a": 8.878, "b": 8.585, "c": 10.025, "alpha": 106.52, "beta": 95.96, "gamma": 108.76}, "sites": [["C", "2i", -0.0006, 0.3236, 0.111], ["C", "2i", 0.0223, 0.0541, 0.3509], ["C", "2i", 0.0381, 0.1405, 0.7043], ["C", "2i", 0.0743, 0.7676, 0.2671], ["C", "2i", 0.1081, 0.4938, 0.224], ["C", "2i", 0.1242, 0.9016, 0.6282], ["C", "2i", 0.1388, 0.741, 0.5889], ["C", "2i", 0.2043, 0.2055, 0.7145], ["C", "2i", 0.2594, 0.0571, 0.6657], ["C", "2i", 0.2943, 0.7352, 0.5871], ["C", "2i", 0.3192, 0.3847, 0.7739], ["C", "2i", 0.3073, 0.4983, 0.9005], ["C", "2i", 0.326, 0.0897, 0.0347], ["C", "2i", 0.4135, 0.0521, 0.6638], ["C", "2i", 0.4295, 0.8888, 0.6236], ["C", "2i", 0.4489, 0.4467, 0.7101], ["C", "2i", 0.4202, 0.6668, 0.9614], ["C", "2i", 0.4509, 0.2707, 0.1022], ["C", "2i", 0.4399, 0.3831, 0.2296], ["H", "2i", 0.032, 0.6233, 0.5628], ["H", "2i", 0.0444, 0.6558, 0.986], ["H", "2i", 0.0667, 0.2366, 0.0847], ["H", "2i", 0.1068, 0.7413, 0.8521], ["H", "2i", 0.1542, 0.4728, 0.3201], ["H", "2i", 0.2122, 0.5654, 0.1885], ["H", "2i", 0.2187, 0.0923, -0.0283], ["H", "2i", 0.2099, 0.4509, 0.9523], ["H", "2i", 0.3096, 0.6104, 0.5605], ["H", "2i", 0.2847, 0.0314, 0.1145], ["H", "2i", 0.3721, 0.0048, 0.9613], ["H", "2i", 0.344, 0.3341, 0.2829], ["H", "2i", 0.4574, 0.3628, 0.6096], ["H", "2i", 0.4081, 0.7519, 0.0597], ["H", "2i", 0.4493, 0.1147, 0.3759], ["H", "2i", 0.522, 0.1688, 0.6941], ["O", "2i", 0.0124, 0.6008, 0.2637], ["O", "2i", 0.1613, 0.1587, 0.3759], ["O", "2i", 0.2103, 0.835, 0.2491]], "relaxed_in": "r²SCAN+rVV10", "starting_structure": "a measured one from the Crystallography Open Database"}, "ground_state": {"method": "r²SCAN+rVV10", "program": "our DFT code", "energy_above_hull_meV_per_atom": 189, "magnetic_order": "none"}, "notes_on_the_results": {"notes": ["The remaining notes are on the crystal's structure and ground state.", "Its volume ends 10% smaller and its cell's c ends 8% shorter than in the measured structure from which it began. The calculation leaves out thermal and zero-point expansion.", "In our tests on crystals of molecules, so narrow a gap in r²SCAN+rVV10 was typically 25 to 40% narrower than HSE06's, which may itself be too narrow."]}, "run_times": {"this_property": ["Our DFT code, r²SCAN+rVV10 single point with Bader charges (76 atoms, 72 k-points): 66 s on 16 vCPUs (Intel Xeon)."]}}